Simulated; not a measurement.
{"formula": "Pt2SnSe6", "space_group": "C2/m", "property": "lattice thermal conductivity", "of": {"temperature_K": 600}, "method": {"name": "the phonons' Boltzmann equation with three-phonon, four-phonon and isotope scattering, and wave-like tunnelling between branches, on forces from r²SCAN+rVV10", "program": "The DFT code, phono3py 4.13 and FourPhonon 1.3, with our own scripts for the force constants", "known_error": "In our test of r²SCAN+rVV10 near 300 K on 14 crystals of layers or chains, and none of molecules, it was typically a factor of 1.4 from the measured value, and mostly too high."}, "notes": ["The crystal is taken as perfectly ordered, and any mixing of its elements on one kind of site, as in a solid solution, would usually lower the conductivity, and greatly if their masses differ widely.", "The conductivity is a mean over directions, for the perfect lattice as it is at 0 K, whether or not that survives to this temperature.", "The force constants were fitted to the forces in 158 randomly displaced supercells, with Born charges found by perturbation theory with r²SCAN.", "Across weak bonds the value is the least sure: in three layered crystals, other random supercells moved it by 11 to 24%, and the ratio of the best direction to the worst by up to 37%.", "The strongest bonds set the cubic forces' share, which says little of a loosely held atom.", "The carriers' medians are weighted by the heat that each mode carries, and that of the free path needn't be the product of the other two. These medians follow whichever modes still carry the heat, so more scattering can raise them.", "The carriers' speed along a direction is only its part that way, and the figures that name no direction are of the mean.", "Branches are counted from the lowest at each wavevector.", "The phonons' mesh has 1,190 wavevectors, and a listed mode's share of the heat is that of all its equivalent wavevectors together. The modes nearest Γ also stand for the longer waves that the mesh misses, so their shares, and those of the lowest frequencies, depend on the mesh.", "Tunnelling between branches is in the conductivity, and is left out of the shares of the heat and of the medians.", "The grains' walls are taken to scatter every phonon. The values by axis within one grain include tunnelling.", "An element's sites are numbered in the order in which the structure lists them.", "Wavevectors q are in the reciprocal axes of the conventional cell.", "The values leave out spin–orbit coupling."], "caution": "The crystal's structure or ground state is in some doubt; see the notes after the results.", "structure": {"cell": {"a": 11.86, "b": 3.745, "c": 10.378, "beta": 113.6}, "sites": [["Pt", "4i", 0.3312, 0, 0.6642], ["Sn", "2a", 0, 0, 0], ["Se", "4i", 0.0136, 0, 0.2655], ["Se", "4i", 0.3229, 0, 0.4195], ["Se", "4i", 0.3217, 0, 0.9018]], "relaxed_in": "r²SCAN+rVV10", "starting_structure": "a guess, made by putting other elements into another crystal's structure, and relaxing or resizing it with learned potentials"}, "values": {"conductivity_W_per_m_K": 9.2, "conductivity_by_axis_W_per_m_K": {"a": 1.2, "b": 15, "c": 8.2}, "principal_conductivities_W_per_m_K": [0.81, 12, 15], "isotopically_pure_conductivity_W_per_m_K": 9.4, "conductivity_in_100_nm_grains_W_per_m_K": 5.8, "conductivity_by_axis_within_one_100_nm_grain_W_per_m_K": {"a": 0.71, "b": 9.7, "c": 5.2}, "frequency_below_which_heat_is_carried_in_100_nm_grains_cm-1": {"50%": 66, "90%": 117}, "percent_of_heat_by_the_lowest_three_branches_in_100_nm_grains": 44, "lattice_thermal_diffusivity_mm2_per_s": 5.3, "isochoric_heat_capacity_MJ_per_m3_K": 1.74, "heat_carriers": {"median_free_path_nm": 42, "median_speed_km_per_s": 2.3, "median_lifetime_ps": 16, "percent_of_heat_capacity_that_carries_half_the_heat": 3.3}, "heat_carriers_along_the_best_direction": {"median_speed_km_per_s": 2.1, "median_lifetime_ps": 15, "percent_of_heat_capacity_that_carries_half_the_heat": 2.2}, "heat_carriers_along_the_worst_direction": {"median_speed_km_per_s": 0.98, "median_lifetime_ps": 42, "percent_of_heat_capacity_that_carries_half_the_heat": 0.21}, "frequency_below_which_heat_is_carried_cm-1": {"50%": 53, "90%": 110}, "percent_of_heat_by_frequency_cm-1": {"0 to 20": 9, "20 to 40": 24, "40 to 60": 24, "60 to 80": 15, "80 to 100": 14, "100 to 120": 8, "120 to 140": 4, "over 140": 2}, "percent_of_heat_by_branch": {"1": 9, "2": 19, "3": 27, "4": 13, "5": 10, "6": 9, "7 to 27": 14}, "modes_that_carry_the_most_heat": [{"branch": 3, "at": "q = (0, 1/17, 0)", "equivalent_wavevectors": 2, "frequency_cm-1": 22, "speed_km_per_s": 4.2, "lifetime_ps": 150, "percent_of_heat": 1.9}, {"branch": 3, "at": "q = (1/5, 1/17, −1/7)", "equivalent_wavevectors": 4, "frequency_cm-1": 25, "speed_km_per_s": 3.9, "lifetime_ps": 88, "percent_of_heat": 1.7}, {"branch": 3, "at": "q = (0, 0, 1/7)", "equivalent_wavevectors": 2, "frequency_cm-1": 21, "speed_km_per_s": 4.2, "lifetime_ps": 130, "percent_of_heat": 1.5}, {"branch": 3, "at": "q = (1/5, 1/17, 0)", "equivalent_wavevectors": 4, "frequency_cm-1": 27, "speed_km_per_s": 4.0, "lifetime_ps": 67, "percent_of_heat": 1.3}, {"branch": 3, "at": "q = (0, 1/17, 1/7)", "equivalent_wavevectors": 4, "frequency_cm-1": 30, "speed_km_per_s": 4.1, "lifetime_ps": 62, "percent_of_heat": 1.3}, {"branch": 3, "at": "q = (1/5, 0, 0)", "equivalent_wavevectors": 2, "frequency_cm-1": 16, "speed_km_per_s": 3.7, "lifetime_ps": 120, "percent_of_heat": 1.2}, {"branch": 2, "at": "q = (0, 1/17, 1/7)", "equivalent_wavevectors": 4, "frequency_cm-1": 18, "speed_km_per_s": 2.5, "lifetime_ps": 120, "percent_of_heat": 0.9}, {"branch": 2, "at": "q = (1/5, 1/17, 0)", "equivalent_wavevectors": 4, "frequency_cm-1": 17, "speed_km_per_s": 2.4, "lifetime_ps": 120, "percent_of_heat": 0.8}], "heat_capacity_weighted_anharmonic_linewidth_percent_of_frequency": 1.1, "cubic_forces_at_classical_thermal_displacements_percent_of_harmonic": 22, "four_phonon_percent_of_heat_carrying_phonons_scattering": 11, "tunnelling_percent_of_conductivity": 1}, "ground_state": {"method": "r²SCAN+rVV10", "program": "dft", "energy_above_hull_meV_per_atom": 1, "magnetic_order": "none"}, "notes_on_the_results": {"notes": ["The direction of the lowest principal value lies 11° from a.", "The conductivity would be 15% higher without four-phonon scattering, and 9% lower in the relaxation-time approximation.", "Our own correction for the longest sound waves, which phono3py's mesh samples poorly, gives 6% of the conductivity.", "By the fitted force constants, the lowest optical mode at Γ is 64 cm⁻¹, with 51% of its kinetic energy on Se (29% on Se3 and 11% on Se1), 36% on Sn and 14% on Pt; and the lowest mode of the waves that double the cell, at q = (1, 0, 1/2), is 21 cm⁻¹, moving the atoms mostly along b, with 47% of its kinetic energy on Se (17% on Se3 and 15% on Se2), 39% on Pt and 13% on Sn. Under 40 cm⁻¹ the fit can be off by tens of cm⁻¹, and can hide a weak instability. A mode can be low because its atoms are heavy, so these shares needn't show which atom is held most loosely.", "A separate calculation of its harmonic spectrum, by frozen waves, found no imaginary mode at its own wavevectors.", "The remaining notes are on the crystal's structure and ground state.", "At its size, the gap in r²SCAN+rVV10 is typically 20 to 40% too narrow, by our tests, and can be under half the real one."]}, "run_times": {"this_property": ["Drawing of randomly displaced supercells: 1 s on 4 vCPUs (AMD EPYC).", "r²SCAN+rVV10 single point, 146 runs: from 8 s (27 atoms, 12 k-points) to 40 s (45 atoms, 24 k-points) on 16 vCPUs (AMD EPYC), summing to 34 min.", "r²SCAN+rVV10 single point, 16 runs (27 atoms): from 24 s (2×2×2 k-mesh) to 30 s (10 k-points) on 4 vCPUs (AMD EPYC), summing to 7.3 min.", "r²SCAN DFPT permittivity and Born charges with their ground state (9 atoms, 120 k-points, further k-points of its own for the field's response): 74 s on 16 vCPUs (AMD EPYC).", "phono3py and FourPhonon, phonon Boltzmann transport with three-phonon scattering and randomly sampled four-phonon processes, after a fit of force constants to given forces (9 atoms, 1,190 three-phonon q-points): 5.7 min on 16 vCPUs (AMD EPYC).", "Together these used 11 vCPU-hours."]}}